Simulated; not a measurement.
{"conductor": "TiN (rock salt)", "space_group": "Fm-3m (225)", "shape": "a free-standing (100) film", "atoms_in_the_bare_cut's_repeat": "Ti24N24", "nominal_thickness_nm_at_r²SCAN's_lattice": 5.08, "series": ["The (100) films of TiN (rock salt)"], "about": "The ballistic conductance counts the channels that are open along the current, with the atoms at rest. It's the most that this perfect periodic structure could pass, with ideal contacts, and isn't a resistivity: a real line conducts far less once it's longer than a mean free path, and roughness can scatter its surface's states most.", "method": "Plane-wave PAW DFT in VASP, in r²SCAN, PBEsol and RPBE, at 450 eV, with the datasets N and Ti_pv, about 15 Å of vacuum and no dipole correction. The structure is r²SCAN's, and in PBEsol and RPBE it's scaled evenly to that method's own bulk volume, without being relaxed again. The self-consistent run, which gives the work function, has a Gaussian smearing of 0.06 eV, and k-points that span 60 Å or more. In its fixed potential we took the bands and their slopes at 120 k-points in r²SCAN. Our own script then continued each level linearly across its cell of that mesh, found the chemical potential at 300 K, and averaged the number of open channels over the electrons' energies. The bulk's values are calculated likewise, along the same direction. The nominal thickness is that of a layer that holds the conductor's atoms at the bulk's mean volume for an atom. The excess energy is at 0 K, over as much of the bulk crystal as its atoms make. 1 fΩ m² is 10⁻¹⁵ Ω m², and one quantum is 77.5 µS.", "structure_found_by": "It's a flat cut through the crystal. It keeps r²SCAN's bulk lattice along its plane, in the shortest repeat. PBEsol relaxed all its atoms, both as cut and from a shaken start with no symmetry. The shaken one ended no lower, to within 13 meV, so r²SCAN then relaxed the other. Longer repeats and other packings weren't searched, so it needn't be the lowest form, and a real film might reconstruct or break up. r²SCAN's relaxation has 0.1 eV of smearing, and k-points that span 40 Å or more. With those it also tried a start with parallel moments and one with mixed signs. No moment of 0.1 μB stayed that lowers the cell by 3 meV, so the final runs start with no spin.", "tests": "Our sums gave free electrons' exact conductance within 1% in one, two and three dimensions, but they can miscount at a node or a small gap, usually upwards, unless the mesh there is very fine. Several metals' bulk conductances are within about 1% of those that a second code, our DFT code, gave by another method, and CoSi's and CuAl2's within 3%. A finer mesh moved most tested bulks' by at most about 1%. In seven films, of Cu, Ru, Mo, NiAl, MoP, CoSi and NbAs, a cutoff of 600 eV, 5 Å more vacuum, denser k-points or a finer mesh for the bands moved r²SCAN's conductance by at most 1.1%, its excess energy by 0.4% and its work function by 0.03 eV (0.7%). ", "lab_check": "The conductance hasn't been checked against measurements. The work functions missed our check, on 24 clean faces of ten elements, in films of 1.5 nm or more, against Derry, Kern and Worth's recommended values (as arXiv:1902.07811 quotes them). On average r²SCAN's were 0.28 eV (5.9%) off, PBEsol's 0.20 eV (4.2%) and RPBE's 0.41 eV (8.7%), mostly too low, where our mark was 5%. Their changes between faces were 38 to 43% off, against a mark of 35%, though about 89% had the right sign.", "results": {"r²SCAN": {"ballistic_conductance_along": {"[011]": {"in_quanta_of_2e2_over_h_per_nm_of_width": 79.7, "per_area_of_the_cross_section_per_fOhm_m2": 1.21, "the_bulk's_per_fOhm_m2": 1.26, "over_the_bulk's": 0.967, "quanta_with_the_chemical_potential_shifted_by_eV": {"-0.2": 73.5, "-0.1": 76.9, "+0.1": 81.9, "+0.2": 85.2}, "conductivity_over_the_bulk's_if_all_states_had_one_lifetime": 0.927}, "[001]": {"in_quanta_of_2e2_over_h_per_nm_of_width": 72.6, "per_area_of_the_cross_section_per_fOhm_m2": 1.11, "the_bulk's_per_fOhm_m2": 1.13, "over_the_bulk's": 0.983, "quanta_with_the_chemical_potential_shifted_by_eV": {"-0.2": 67.5, "-0.1": 70.3, "+0.1": 74.4, "+0.2": 76.8}, "conductivity_over_the_bulk's_if_all_states_had_one_lifetime": 0.927}}, "density_of_states_at_the_chemical_potential_per_eV_and_atom_of_the_conductor": 0.404, "the_bulk's_density_of_states": 0.409, "work_function_eV": 2.8, "excess_energy_eV_per_atom": 0.034, "excess_energy_per_nominal_surface_J_m2": 1.47}, "PBEsol": {"lengths_scaled_by": 0.9933, "ballistic_conductance_along": {"[011]": {"in_quanta_of_2e2_over_h_per_nm_of_width": 80.0, "per_area_of_the_cross_section_per_fOhm_m2": 1.23, "the_bulk's_per_fOhm_m2": 1.27, "over_the_bulk's": 0.969, "quanta_with_the_chemical_potential_shifted_by_eV": {"-0.2": 74.1, "-0.1": 77.3, "+0.1": 82.4, "+0.2": 85.9}, "conductivity_over_the_bulk's_if_all_states_had_one_lifetime": 0.93}, "[001]": {"in_quanta_of_2e2_over_h_per_nm_of_width": 72.7, "per_area_of_the_cross_section_per_fOhm_m2": 1.12, "the_bulk's_per_fOhm_m2": 1.13, "over_the_bulk's": 0.985, "quanta_with_the_chemical_potential_shifted_by_eV": {"-0.2": 68.0, "-0.1": 70.7, "+0.1": 74.4, "+0.2": 77.3}, "conductivity_over_the_bulk's_if_all_states_had_one_lifetime": 0.93}}, "density_of_states_at_the_chemical_potential_per_eV_and_atom_of_the_conductor": 0.397, "the_bulk's_density_of_states": 0.404, "work_function_eV": 2.97, "excess_energy_eV_per_atom": 0.034, "excess_energy_per_nominal_surface_J_m2": 1.48}, "RPBE": {"lengths_scaled_by": 1.0095, "ballistic_conductance_along": {"[011]": {"in_quanta_of_2e2_over_h_per_nm_of_width": 78.8, "per_area_of_the_cross_section_per_fOhm_m2": 1.19, "the_bulk's_per_fOhm_m2": 1.23, "over_the_bulk's": 0.968, "quanta_with_the_chemical_potential_shifted_by_eV": {"-0.2": 71.9, "-0.1": 75.7, "+0.1": 81.1, "+0.2": 85.1}, "conductivity_over_the_bulk's_if_all_states_had_one_lifetime": 0.928}, "[001]": {"in_quanta_of_2e2_over_h_per_nm_of_width": 71.7, "per_area_of_the_cross_section_per_fOhm_m2": 1.08, "the_bulk's_per_fOhm_m2": 1.1, "over_the_bulk's": 0.986, "quanta_with_the_chemical_potential_shifted_by_eV": {"-0.2": 66.1, "-0.1": 69.1, "+0.1": 73.4, "+0.2": 76.4}, "conductivity_over_the_bulk's_if_all_states_had_one_lifetime": 0.928}}, "density_of_states_at_the_chemical_potential_per_eV_and_atom_of_the_conductor": 0.434, "the_bulk's_density_of_states": 0.44, "work_function_eV": 2.77, "excess_energy_eV_per_atom": 0.024, "excess_energy_per_nominal_surface_J_m2": 1.01}}, "agreement_on_the_conductance_per_area": {"[011]": {"range_across_methods_as_percent_of_their_mean": 3, "it_is": "below the bulk's in every method"}, "[001]": {"range_across_methods_as_percent_of_their_mean": 3, "it_is": "within 3% of the bulk's in at least one method"}}, "inside_the_film": {"about": "In r²SCAN. The shares of the conductance along [011] weigh each state by its projections on the atoms' spheres, which favour d orbitals.", "layers": 24, "spacings_of_the_top_layers_in_the_bulk_and_here_A": [[2.117, 2.091], [2.117, 2.117], [2.117, 2.127]], "percent_of_the_conductance_by_layer_from_the_top": [["TiN", 3.9], ["TiN", 4.5], ["TiN", 4.0], ["TiN", 4.1], ["TiN", 4.2], ["TiN", 4.1], ["TiN", 4.2], ["TiN", 4.2], ["TiN", 4.2], ["TiN", 4.3], ["TiN", 4.1], ["TiN", 4.2], ["TiN", 4.2], ["TiN", 4.1], ["TiN", 4.3], ["TiN", 4.2], ["TiN", 4.2], ["TiN", 4.2], ["TiN", 4.1], ["TiN", 4.2], ["TiN", 4.1], ["TiN", 4.0], ["TiN", 4.5], ["TiN", 3.9]], "surface_states": {"about": "States with over three quarters of their weight within 5 Å of the outermost atoms. We haven't tested which of them are topological.", "percent_of_the_conductance": 0, "percent_of_the_atoms_that_lie_there": 25}}, "structure_in_r²SCAN": {"repeat_A": [[2.9943, 0.0, 0.0], [0.0, 2.9943, 0.0]], "currents'_directions": {"[011]": [1.0, 0.0, 0.0], "[001]": [0.707, 0.707, 0.0]}, "atoms_A": [["N", 0.0, 0.0, 7.396], ["Ti", 1.497, 1.497, 7.566], ["N", 1.497, 1.497, 9.56], ["Ti", 0.0, 0.0, 9.584], ["N", 0.0, 0.0, 11.704], ["Ti", 1.497, 1.497, 11.674], ["N", 1.497, 1.497, 13.801], ["Ti", 0.0, 0.0, 13.831], ["N", 0.0, 0.0, 15.941], ["Ti", 1.497, 1.497, 15.929], ["N", 1.497, 1.497, 18.058], ["Ti", 0.0, 0.0, 18.051], ["N", 0.0, 0.0, 20.173], ["Ti", 1.497, 1.497, 20.186], ["N", 1.497, 1.497, 22.302], ["Ti", 0.0, 0.0, 22.296], ["N", 0.0, 0.0, 24.419], ["Ti", 1.497, 1.497, 24.424], ["N", 1.497, 1.497, 26.544], ["Ti", 0.0, 0.0, 26.542], ["N", 0.0, 0.0, 28.667], ["Ti", 1.497, 1.497, 28.662], ["N", 1.497, 1.497, 30.786], ["Ti", 0.0, 0.0, 30.792], ["N", 0.0, 0.0, 32.914], ["Ti", 1.497, 1.497, 32.908], ["N", 1.497, 1.497, 35.033], ["Ti", 0.0, 0.0, 35.038], ["N", 0.0, 0.0, 37.156], ["Ti", 1.497, 1.497, 37.158], ["N", 1.497, 1.497, 39.281], ["Ti", 0.0, 0.0, 39.276], ["N", 0.0, 0.0, 41.398], ["Ti", 1.497, 1.497, 41.404], ["N", 1.497, 1.497, 43.527], ["Ti", 0.0, 0.0, 43.514], ["N", 0.0, 0.0, 45.642], ["Ti", 1.497, 1.497, 45.649], ["N", 1.497, 1.497, 47.759], ["Ti", 0.0, 0.0, 47.771], ["N", 0.0, 0.0, 49.899], ["Ti", 1.497, 1.497, 49.869], ["N", 1.497, 1.497, 51.996], ["Ti", 0.0, 0.0, 52.026], ["N", 0.0, 0.0, 54.14], ["Ti", 1.497, 1.497, 54.116], ["N", 1.497, 1.497, 56.304], ["Ti", 0.0, 0.0, 56.134]]}, "run_times": ["r²SCAN relaxation of a bulk crystal, in VASP, 2 runs (2 atoms): 19 to 41 s each on 16 vCPUs (AMD EPYC).", "r²SCAN bands of a bulk crystal, in VASP (2 atoms): 343 s on 16 vCPUs (Intel Xeon).", "PBEsol relaxation of a bulk crystal, in VASP, 2 runs (2 atoms): 12 to 13 s each on 16 vCPUs (AMD EPYC, Intel Xeon).", "PBEsol bands of a bulk crystal, in VASP (2 atoms): 87 s on 16 vCPUs (Intel Xeon).", "RPBE relaxation of a bulk crystal, in VASP, 2 runs (2 atoms): 11 to 15 s each on 16 vCPUs (AMD EPYC, Intel Xeon).", "RPBE bands of a bulk crystal, in VASP (2 atoms): 105 s on 16 vCPUs (Intel Xeon).", "PBEsol relaxation of a film, in VASP, 2 runs (48 atoms): 5,754 to 20,488 s each on 32 vCPUs (AMD EPYC).", "r²SCAN relaxation of a film, in VASP (48 atoms): 17,660 s on 32 vCPUs (AMD EPYC).", "r²SCAN single point of a film, in VASP, 2 runs (48 atoms): 6,421 to 13,009 s each on 32 vCPUs (AMD EPYC, Intel Xeon).", "r²SCAN bands of a film, in VASP (48 atoms): 8,336 s on 32 vCPUs (AMD EPYC).", "r²SCAN single point of a bulk crystal, in VASP (2 atoms): 57 s on 16 vCPUs (Intel Xeon).", "PBEsol bands of a film, in VASP (48 atoms): 6,079 s on 32 vCPUs (AMD EPYC).", "PBEsol single point of a bulk crystal, in VASP (2 atoms): 21 s on 16 vCPUs (Intel Xeon).", "RPBE bands of a film, in VASP (48 atoms): 6,129 s on 32 vCPUs (Intel Xeon).", "RPBE single point of a bulk crystal, in VASP (2 atoms): 18 s on 16 vCPUs (Intel Xeon)."]}